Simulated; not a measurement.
{"material": "amorphous Lu₀.₆Zr₀.₄O₁.₇ on GaN", "family": "amorphous insulators on GaN and silicon carbide", "design": {"channel": "GaN", "host": "Lu", "guest": "Zr", "share": 0.4, "nitrogen": 0}, "what": "one cell of amorphous Lu₀.₆Zr₀.₄O₁.₇", "formula": "Lu22Zr15O63", "method": "Quenched from the melt with the learned potential PET-MAD, which also gave the vibrations, and relaxed with its cell in r²SCAN (our DFT code). The gap with vibrations is from one snapshot, so its difference from the gap at rest is noisy. A gap is at Γ. It passes over one filled level for every 20 anions, and up to as many empty ones that are spread over fewer than ten atoms. The optical permittivity is from r²SCAN in VASP.", "check_against_measurements": {"summary": "Barriers for holes were compared with 18 photoemission values from three groups, mostly of simple oxides on GaN. A change of insulator within one group's values was 0.63 eV off, against 1.03 eV for predicting no change, but among the metal oxides alone it was hardly better than predicting no change. Barriers for electrons failed the same check (1.6 eV off, no better than no change), and oxynitrides, the interface's own dipole and the other properties are unchecked.", "properties": {"barrier for holes": {"bar": "missed, with an error in a change of 0.63 eV, where 0.5 was allowed and predicting no change gives 1.03", "least_change_taken_as_resolved": "0.65 eV"}}, "failed": {"barrier for electrons": "an error in a change of 1.63 eV, against a bar of 0.50 and 1.60 for predicting no change"}}, "known_limit": "Against 12 measured cases on GaN and SiC, ten of this method's conduction edges were within about 0.8 eV, as often high as low. MgO's was about 3 eV too low, and that of an oxide of Al and Ti 1.5 eV too high. So a change in the barrier for electrons between insulators was no better than predicting none.", "caveats": ["By our own rule, a cell is partly crystallised if its cations' strongest Bragg peak is over half a perfect crystal's. Glassy ones have 0.15 to 0.4 of it, and some lie between.", "The hybrid's gaps of these glasses can miss those of real films by about 2 eV either way. Silica's is 9.9 eV against a measured 8.9 (Afanas'ev and Stesmans, 2000), and MgO's barriers on GaN are 2.3 eV for holes and 0.1 for electrons, against a measured 1.2 and 2.8 (Supardan and colleagues, 2019)."], "quench_ps": 14.1, "partly_crystallised": false, "density_g_cm3": 7.613, "optical_permittivity_zz": 4.027, "gap_ev": {"r2scan": 3.906, "hse06": 5.078, "dielectric_dependent_pbe0": 5.819, "dielectric_dependent_pbe0_with_vibrations": 5.496}, "cations": {"Lu": {"anions_around": 6.273, "median_bond_angstrom": 2.234}, "Zr": {"anions_around": 6.067, "median_bond_angstrom": 2.104}}, "largest_force_left_ev_angstrom": 0.046, "structure_from_learned_potential": {"lattice_angstrom": [[11.086, 0.0, 0.0], [0.0, 11.086, 0.0], [0.0, 0.0, 11.086]], "sites_fractional": [["O", 0.7727, 0.9543, 0.0889], ["Lu", 0.8055, 0.7133, 0.3969], ["Lu", 0.0157, 0.6698, 0.1536], ["O", 0.4443, 0.9704, 0.6928], ["Lu", 0.1319, 0.9156, 0.3166], ["O", 0.4992, 0.8288, 0.97], ["O", 0.8078, 0.7449, 0.9601], ["Lu", 0.5566, 0.2166, 0.1494], ["O", 0.1759, 0.5285, 0.1506], ["Zr", 0.8186, 0.2678, 0.5651], ["Lu", 0.2538, 0.0666, 0.0923], ["O", 0.2396, 0.8871, 0.0125], ["O", 0.144, 0.4967, 0.5695], ["O", 0.4556, 0.657, 0.2304], ["O", 0.1653, 0.7303, 0.2746], ["Lu", 0.2712, 0.3622, 0.2144], ["O", 0.5976, 0.7287, 0.7526], ["O", 0.0264, 0.1522, 0.4818], ["Lu", 0.4289, 0.0341, 0.3561], ["O", 0.881, 0.1085, 0.2204], ["O", 0.6569, 0.9798, 0.8007], ["Lu", 0.6634, 0.8025, 0.0769], ["O", 0.5007, 0.1763, 0.4772], ["O", 0.3699, 0.1826, 0.1981], ["O", 0.4422, 0.4116, 0.2922], ["O", 0.0776, 0.1369, 0.9906], ["O", 0.1124, 0.0854, 0.2221], ["O", 0.1931, 0.9178, 0.7366], ["O", 0.6792, 0.3589, 0.2079], ["Zr", 0.1779, 0.5091, 0.9708], ["Zr", 0.4884, 0.6623, 0.878], ["Zr", 0.9176, 0.7739, 0.8233], ["O", 0.6673, 0.7188, 0.5259], ["O", 0.7408, 0.2471, 0.7475], ["O", 0.9813, 0.0907, 0.724], ["O", 0.8364, 0.5907, 0.7717], ["Zr", 0.9446, 0.0036, 0.0726], ["O", 0.0666, 0.6862, 0.7396], ["Lu", 0.2045, 0.7717, 0.8656], ["O", 0.2995, 0.6751, 0.4987], ["O", 0.0712, 0.6648, 0.968], ["O", 0.2825, 0.0361, 0.4912], ["O", 0.7872, 0.0893, 0.5761], ["Zr", 0.0039, 0.2101, 0.3054], ["Lu", 0.1025, 0.6538, 0.4458], ["O", 0.8463, 0.8797, 0.6971], ["Zr", 0.3203, 0.5435, 0.6301], ["Lu", 0.3855, 0.1419, 0.6204], ["Lu", 0.6714, 0.57, 0.6497], ["O", 0.6844, 0.7988, 0.2669], ["Zr", 0.9891, 0.5283, 0.6867], ["Zr", 0.9428, 0.2933, 0.9886], ["O", 0.6829, 0.5597, 0.3182], ["Lu", 0.3011, 0.8626, 0.5827], ["O", 0.919, 0.6111, 0.5487], ["O", 0.8566, 0.1338, 0.946], ["Zr", 0.141, 0.2999, 0.5489], ["Zr", 0.8024, 0.0779, 0.7811], ["O", 0.4912, 0.5428, 0.5575], ["O", 0.8677, 0.8943, 0.4156], ["O", 0.0038, 0.9159, 0.9036], ["O", 0.9494, 0.5962, 0.3227], ["Zr", 0.5568, 0.505, 0.178], ["Lu", 0.3109, 0.7533, 0.1456], ["O", 0.6881, 0.3918, 0.5532], ["O", 0.4739, 0.2549, 0.765], ["Lu", 0.9603, 0.9735, 0.5602], ["O", 0.2391, 0.3391, 0.0227], ["Lu", 0.5096, 0.3639, 0.4694], ["Lu", 0.7668, 0.5523, 0.9475], ["O", 0.5133, 0.3835, 0.0347], ["Lu", 0.4851, 0.0045, 0.8806], ["Lu", 0.753, 0.9803, 0.2832], ["Lu", 0.3081, 0.2886, 0.8511], ["O", 0.2026, 0.2018, 0.7057], ["O", 0.8604, 0.5497, 0.1117], ["O", 0.974, 0.347, 0.6305], ["O", 0.3513, 0.6983, 0.7407], ["Lu", 0.619, 0.88, 0.6359], ["O", 0.2676, 0.4712, 0.7991], ["O", 0.776, 0.3604, 0.9595], ["Zr", 0.61, 0.3118, 0.876], ["O", 0.3218, 0.6416, 0.9743], ["O", 0.8702, 0.3184, 0.3903], ["O", 0.9669, 0.3343, 0.1637], ["O", 0.5903, 0.066, 0.2594], ["Lu", 0.5047, 0.6929, 0.4144], ["O", 0.1065, 0.8436, 0.4961], ["O", 0.9933, 0.8637, 0.178], ["O", 0.3116, 0.9288, 0.2384], ["O", 0.5738, 0.155, 0.9707], ["Zr", 0.829, 0.451, 0.2618], ["O", 0.0236, 0.4222, 0.8876], ["O", 0.6036, 0.6167, 0.0316], ["Zr", 0.1264, 0.0574, 0.8233], ["O", 0.5929, 0.4983, 0.8213], ["O", 0.4788, 0.8714, 0.4734], ["O", 0.3073, 0.0998, 0.902], ["O", 0.1536, 0.3193, 0.3635], ["O", 0.3296, 0.3509, 0.5616]]}, "structure_after_r2scan": {"lattice_angstrom": [[11.057, 0.022, -0.268], [0.022, 11.003, 0.109], [-0.268, 0.109, 11.169]], "sites_fractional": [["O", 0.76, 0.959, 0.096], ["Lu", 0.8032, 0.7055, 0.4009], ["Lu", 0.0125, 0.6623, 0.1496], ["O", 0.4412, 0.9659, 0.7033], ["Lu", 0.1109, 0.9092, 0.3169], ["O", 0.5056, 0.8457, 0.9683], ["O", 0.7943, 0.7388, 0.9614], ["Lu", 0.5472, 0.2269, 0.163], ["O", 0.1873, 0.5432, 0.1368], ["Zr", 0.8304, 0.247, 0.5506], ["Lu", 0.2422, 0.0627, 0.0934], ["O", 0.2315, 0.8909, 0.0092], ["O", 0.1491, 0.4984, 0.5831], ["O", 0.4505, 0.6706, 0.2336], ["O", 0.1548, 0.7238, 0.2838], ["Lu", 0.2744, 0.3666, 0.2067], ["O", 0.5982, 0.7117, 0.7593], ["O", 0.0301, 0.1533, 0.4774], ["Lu", 0.4195, 0.0354, 0.36], ["O", 0.8702, 0.11, 0.2291], ["O", 0.6624, 0.9938, 0.7996], ["Lu", 0.6652, 0.8015, 0.0916], ["O", 0.4978, 0.1741, 0.4814], ["O", 0.3586, 0.1818, 0.2009], ["O", 0.4464, 0.4128, 0.3069], ["O", 0.0745, 0.1307, 0.9755], ["O", 0.0936, 0.0813, 0.2106], ["O", 0.1836, 0.9314, 0.7346], ["O", 0.6717, 0.3782, 0.1685], ["Zr", 0.1856, 0.5136, 0.9575], ["Zr", 0.4764, 0.6893, 0.8847], ["Zr", 0.914, 0.7574, 0.8373], ["O", 0.6688, 0.7168, 0.5319], ["O", 0.767, 0.2082, 0.7219], ["O", 0.982, 0.0941, 0.7098], ["O", 0.8371, 0.5857, 0.7765], ["Zr", 0.93, 0.0108, 0.0825], ["O", 0.0648, 0.6824, 0.7403], ["Lu", 0.1978, 0.7818, 0.8595], ["O", 0.3032, 0.6718, 0.5033], ["O", 0.0616, 0.6769, 0.9625], ["O", 0.2819, 0.0389, 0.4932], ["O", 0.7935, 0.0727, 0.5024], ["Zr", 0.0038, 0.2132, 0.302], ["Lu", 0.0981, 0.6526, 0.4543], ["O", 0.8448, 0.8734, 0.6951], ["Zr", 0.3284, 0.5392, 0.6378], ["Lu", 0.3864, 0.145, 0.6243], ["Lu", 0.6767, 0.5579, 0.6513], ["O", 0.6773, 0.8081, 0.2819], ["Zr", 0.9882, 0.5218, 0.6894], ["Zr", 0.9752, 0.2976, 0.9813], ["O", 0.6815, 0.5573, 0.3152], ["Lu", 0.3001, 0.8631, 0.587], ["O", 0.9156, 0.6103, 0.5486], ["O", 0.8473, 0.1439, 0.9508], ["Zr", 0.1451, 0.3037, 0.5433], ["Zr", 0.8358, 0.0411, 0.8025], ["O", 0.4958, 0.541, 0.5655], ["O", 0.9032, 0.8747, 0.3965], ["O", 0.9589, 0.9257, 0.9045], ["O", 0.9442, 0.5905, 0.3206], ["Zr", 0.5389, 0.5146, 0.1832], ["Lu", 0.291, 0.7509, 0.1509], ["O", 0.7, 0.3819, 0.5543], ["O", 0.4941, 0.2258, 0.7685], ["Lu", 0.9652, 0.9631, 0.5586], ["O", 0.2047, 0.3365, 0.0159], ["Lu", 0.5129, 0.3612, 0.4804], ["Lu", 0.7479, 0.5448, 0.9442], ["O", 0.4347, 0.3981, 0.0746], ["Lu", 0.4945, 0.0257, 0.8795], ["Lu", 0.7504, 0.9913, 0.3137], ["Lu", 0.3787, 0.3042, 0.9085], ["O", 0.2081, 0.2056, 0.6947], ["O", 0.858, 0.5492, 0.1038], ["O", 0.9789, 0.3459, 0.6163], ["O", 0.3422, 0.7102, 0.7415], ["Lu", 0.6174, 0.873, 0.6478], ["O", 0.3084, 0.4698, 0.8171], ["O", 0.8095, 0.3638, 0.9355], ["Zr", 0.6654, 0.276, 0.8476], ["O", 0.3162, 0.659, 0.9733], ["O", 0.8645, 0.3162, 0.3752], ["O", 0.9741, 0.3348, 0.1547], ["O", 0.5824, 0.0719, 0.2671], ["Lu", 0.4985, 0.6956, 0.4226], ["O", 0.1147, 0.8413, 0.5036], ["O", 0.9925, 0.8568, 0.1606], ["O", 0.2956, 0.9264, 0.2434], ["O", 0.5634, 0.1904, 0.9816], ["Zr", 0.8239, 0.4532, 0.2523], ["O", 0.036, 0.4346, 0.867], ["O", 0.5851, 0.613, 0.0267], ["Zr", 0.1433, 0.0838, 0.8105], ["O", 0.613, 0.4509, 0.8168], ["O", 0.4766, 0.8725, 0.4838], ["O", 0.3152, 0.1149, 0.9129], ["O", 0.1559, 0.3251, 0.3592], ["O", 0.3355, 0.3556, 0.5657]]}, "run_times": ["r²SCAN and HSE06 on the channel's crystal in our DFT code (4 atoms): 11 s on 16 vCPUs (Intel Xeon).", "melt, quench and vibrations of the glass with PET-MAD, 6 runs (100 atoms): 1,894 to 2,668 s each on 4 vCPUs (AMD EPYC).", "r²SCAN relaxation of the glass in our DFT code, 6 runs (100 atoms): 216 to 602 s each on 16 vCPUs (AMD EPYC).", "levels of the glass in our DFT code, once with HSE06 and twice with dielectric-dependent PBE0, 6 runs (100 atoms): 391 to 844 s each on 16 vCPUs (AMD EPYC, Intel Xeon).", "melt and quench of the insulator on the channel with PET-MAD, 10 runs (285 atoms): 1,438 to 1,776 s each on 16 vCPUs (AMD EPYC).", "r²SCAN relaxation of the stack in our DFT code, 10 runs (375 atoms): 479 to 1,778 s each on 16 vCPUs (AMD EPYC, Intel Xeon)."]}